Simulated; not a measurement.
{"formula": "Y3Al5O12", "space_group": "Ia-3d", "property": "point defect", "of": {"defect": "Ti on Y's site"}, "method": {"name": "DD-RSH-CAM supercell at one k-point, with the atoms relaxed from where r²SCAN left them after a search in PBEsol, and corrected for its size, with r²SCAN's changes of energy in a larger supercell of 160 atoms", "program": "VASP 6.6.1, with our DFT code for the band gap and the permittivities, and pydefect 0.10.1 for the correction", "known_error": "Only four levels of V to Ni in semiconductors were checked, which were 0.5 eV from measured ones on average and up to 1.2; those tests had no larger supercell and no relaxation in the hybrid. This method failed a later check on 3d metals on a host atom's site, though it would have passed without the cases in Ge. It missed 4 of 13 measured levels, and we allowed at most a fifth. With each missed one put at a band edge, it was off by 27% of the gap on average, and a guess of mid-gap by 28%. That leaves out 32 more, which it hadn't settled or hadn't been run for. Of the 8 in hosts other than Ge it missed 1, and was off by 19%, against that guess's 23%."}, "notes": ["Where Ti has a partly filled d or f shell, its levels are less sure, since its starting structures and spins come from semilocal functionals, and a hybrid too can misplace such a shell.", "Each charge's spin was chosen at a k-point that splits degenerate levels, and in PBEsol unless another came close there, so a higher one may be the true one. Only the nearest neighbours are listed, so longer bonds may be left out.", "In our tests on nine oxides of Zn, Cd or main-group metals, DD-RSH-CAM's gap was always wider than the measured one, by 0.7 eV on average. So this gap may be too wide, and levels may lie nearer one edge or both than is given.", "The remaining notes are on the crystal's structure and ground state.", "The gap in r²SCAN is typically 20 to 30% too narrow, by our tests."], "values": {"host_band_gap_eV": 8.15, "stable_charges": [1, 0, -1], "transition_levels": [{"charges": "+1/0", "above_valence_band_eV": 3.17, "below_conduction_band_eV": 4.98}, {"charges": "0/-1", "above_valence_band_eV": 6.08, "below_conduction_band_eV": 2.06}], "capture_of_a_carrier": {"charge_before": 1, "captures": "electron", "zero_phonon_line_eV": 4.98, "relaxation_energy_eV": 1.24, "mean_phonon_energy_meV": 78, "huang_rhys_factor": 16.0, "classical_barrier_to_nonradiative_capture_eV": 2.8, "emission_peak_if_radiative_eV": 3.73, "emission_width_at_300_K_eV": 0.77}}, "structure": {"cell": {"a": 12.01}, "sites": [["Y", "24c", 0.125, 0, 0.25], ["Al", "16a", 0, 0, 0], ["Al", "24d", 0.375, 0, 0.25], ["O", "96h", 0.0307, 0.0504, 0.6489]], "relaxed_in": "r²SCAN", "starting_structure": "a measured one from the Crystallography Open Database"}, "ground_state": {"method": "r²SCAN", "program": "our DFT code", "energy_above_hull_meV_per_atom": 0, "magnetic_order": "none"}, "notes_on_the_results": {"notes": ["Charges from +1 to −1 were calculated, in a supercell of 80 atoms whose images lie 10.4 Å apart. There, at one mean-value k-point, away from Γ, VASP relaxed 14 defect structures with PBEsol, and then, with r²SCAN, the best at each charge that the defect held. A relaxation stops, often at its first step in the second functional, once it is predicted to gain under 4 meV more in the first or 8 meV in the second, and that gain is counted. One that runs out of steps may have up to 50 meV left. The size correction (after Kumagai and Oba) uses a static permittivity of 11.1.", "VASP then relaxed the perfect cell and three of the defect's structures in DD-RSH-CAM, on the same lattice. The perfect cell's atoms moved by up to 0.02 Å, which gained 0.06 eV, and the defect's structures were given the same moves beforehand. The valence-band top is the perfect cell's highest level, moved by r²SCAN's step from its k-point to the true top. The gap of 8.15 eV is DD-RSH-CAM's by our DFT code on r²SCAN's structure, plus the 0.04 eV by which relaxing widened it at the cell's k-point. DD-RSH-CAM's share of exact exchange falls from 100% at short range to 29% at long range, which is the inverse of the crystal's electronic permittivity, and is half way between at 0.3 Å.", "With r²SCAN, VASP also relaxed the states that are stable or nearly so in a larger supercell, of 160 atoms whose images lie 12.0 Å apart, and corrected them likewise. That changed their energies by −0.05 eV at +1, −0.02 eV at 0 and −0.01 eV at −1. DD-RSH-CAM wasn't run in that cell, and its energies at those charges are given the same changes.", "As the Fermi level rises through the gap, the defect's charge goes from +1 to 0, then −1. (+1/0) lies 3.17 eV above the valence-band top and 4.98 eV below the conduction-band bottom. (0/−1) lies 6.08 eV above the valence-band top and 2.06 eV below the conduction-band bottom.", "Counting from the valence-band top, the study from r²SCAN's energies, in HSE06's gap of 6.3 eV, has (+1/0) at 3.26 eV; (0/−1) at 5.02 eV. That puts (+1/0) 2.99 eV and (0/−1) 1.24 eV below HSE06's conduction-band bottom.", "At a charge of +1, it has 8 O at 2.04 to 2.41 Å, where Y had 8 O at 2.30 to 2.45 Å. At a charge of 0, with one unpaired electron and 99% of the atoms' spin on one Ti, it has 8 O at 2.17 to 2.43 Å, where Y had 8 O at 2.30 to 2.45 Å. At a charge of −1, with two unpaired electrons and 98% of the atoms' spin on one Ti, it has 8 O at 2.30 to 2.51 Å, where Y had 8 O at 2.30 to 2.45 Å.", "The defect's own relaxation in DD-RSH-CAM gained 0.03 eV at +1, 0.02 eV at 0 and 0.02 eV at −1.", "At a charge of +1 the defect can capture an electron from the conduction-band bottom, which frees 4.98 eV. The atoms then move, by 1.5 amu^½ Å in mass-weighted distance, and give 1.24 eV to phonons, so the emission peaks at 3.73 eV. Of that relaxation, 0.44 eV is the correction for the cell's size, mostly for the ions' polarisation beyond it. The motion and its forces are only those within the cell. By the forces that set off that motion, the phonons' mean energy is 78 meV, and so the Huang–Rhys factor is 16. That makes the band 0.73 eV wide at half its height in the cold, and 0.77 eV at 300 K. The two states' parabolas cross 2.8 eV up, which is the classical barrier to capture without light. Any error in DD-RSH-CAM's gap passes into these energies. Stiff modes rule the phonons' mean energy, so the Huang–Rhys factor is a lower bound. This isn't the light of a transition within Ti's own d or f shells, which wasn't calculated. This hybrid's light wasn't checked against measurement.", "The functionals r²SCAN, HSE06 and DD-RSH-CAM agree that this defect can turn positive (a donor level) or negative (an acceptor level), and that it is stable at a charge of +1, 0 and −1. A level counts here however deep it is, and needn't dope the crystal. Of the levels that can be compared, (+1/0) differs most: r²SCAN, HSE06 and DD-RSH-CAM put it 52%, 44% and 39% of the way up their gaps, and differ by 13% of the gap. These results aren't independent: each hybrid starts from r²SCAN's structures and spins and tries no other charge, and r²SCAN takes HSE06's band edges.", "Across a series of dopants on Y's site in this crystal, r²SCAN, HSE06 and DD-RSH-CAM agree on the trend of the levels that all three give as values. Among 6 dopants, 28 pairs of those levels have the same charges and lie at least 5% of the gap apart in some functional, and all three put 28 of these pairs in the same order. That leaves out any level that one of them doesn't settle, on which they may agree less. On whether a dopant can turn positive, negative, both or neither anywhere in the gap, they agree for 5 of the 6 whose stable charges all three give."]}, "run_times": {"this_property": ["Our DFT code, r²SCAN DFPT permittivity and Born charges with their ground state (80 atoms, 3×3×3 k-mesh, further k-points of its own for the field's response): 52 s on 16 vCPUs (Intel Xeon).", "Our DFT code, RPA@r²SCAN dielectric matrix at one q-point with its ground state (80 atoms, 1 k-point, 3,614 empty bands, 100 eV screening cutoff): 3.1 min on 16 vCPUs (AMD EPYC).", "Our DFT code, DD-RSH-CAM single point (80 atoms, 2×2×2 k-mesh): 2.1 min on 16 vCPUs (AMD EPYC).", "Our DFT code, DD-RSH-CAM's screened stand-in single point with band energies (80 atoms, 2×2×2 k-mesh, bands at 1 k-point): 2.2 min on 32 vCPUs (AMD EPYC).", "Our DFT code, r²SCAN single point (80 atoms, 3×3×3 k-mesh): 9 s on 16 vCPUs (AMD EPYC).", "Our DFT code, HSE06 single point with band energies (80 atoms, 2×2×2 k-mesh, bands at 1 k-point): 2.5 min on 32 vCPUs (AMD EPYC).", "Our DFT code, r²SCAN single point with band energies (80 atoms, 3×3×3 k-mesh, bands at 4 k-points): 14 s on 16 vCPUs (AMD EPYC).", "Our DFT code, r²SCAN DFPT Γ-point phonons, permittivity and Born charges with their ground state (80 atoms, 3×3×3 k-mesh, further k-points of its own for the field's response): 4.8 min on 16 vCPUs (AMD EPYC).", "pydefect, finite-size charge corrections, 18 runs: 1 to 3 s each on 4 vCPUs (AMD EPYC), summing to 42 s.", "Its runs, timed or not, include those on the perfect crystal, and the semilocal search for the defect's structures."]}}